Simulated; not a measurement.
{"property": "hyperfine couplings of a paramagnetic defect, as ESR and ENDOR would see them", "host": "monoclinic ZrO₂", "formula": "ZrO2", "defect": "Sc on a site of Zr next to Y on a site of Zr", "symbol": "Sc_Zr–Y_Zr", "charge": -1, "spin_S": "1/2", "method": "Every coupling is calculated by DFT, and not measured, in the plane-wave PAW program VASP 6.6.1 (a patched build), with the tensors as in Szász, Hornos, Marsman and Gali (Phys. Rev. B 88, 075202). Each is under its method's name: the screened hybrid HSE06; DD-PBE0, an unscreened hybrid with a share of 1/ε∞ = 0.206 of exact exchange (with ε∞ from r²SCAN in our DFT code); the meta-GGA r²SCAN; or the GGA PBEsol. With less exact exchange a trapped carrier tends to spread further. The cell has 144 sites, on r²SCAN's lattice from our DFT code, with the Γ point alone, a cutoff of 400 eV and the PAW files O, Sc_sv, Y_sv and Zr_sv_GW. The starting structure and the spin came from an earlier search over sites, shapes and spins, in r²SCAN and HSE06 in our DFT code. HSE06 relaxed it at that spin, aiming at forces under 0.05 eV/Å. Each method was then made self-consistent at that one structure and spin, from HSE06's orbitals. The contact term includes VASP's perturbative term for the core's polarisation at O and Sc, which VASP finds with a GGA's potential in every method. It leaves out the frozen core's polarisation at Y and Zr. The calculation is scalar-relativistic, with no spin–orbit coupling, and so has no g shift and no orbital term. It has no vibrations either. Nuclear spins, moments and abundances are from EasySpin's table, after Stone (IAEA INDC(NDS)-0658 and 0650).", "lab_check": "For nuclei other than transition-metal guests' own, the method passed its check against 73 measured couplings of 45 centres: HSE06's median error in a coupling's size was 7%, with 65 within 30%. DD-PBE0's was 7%, r²SCAN's 10% and PBEsol's 19%. HSE06's median error in 16 measured quadrupole couplings' sizes was 8%, and 58 of 71 centres had the point group of their source's model. Signs weren't checked, and many of the measured values were read from abstracts or from others' tables. Another 8 measured centres have no finished calculation.", "known_error": "In tests in HSE06 on a few centres, the largest coupling of the atom with the most spin changed by up to 7% in a cell twice as large (5 centres, in SiC, AlN, Si₃N₄ and HfO₂), by up to 3% with a higher cutoff and finer grids (9 centres), and by under 1% when relaxed further (10). In the first two of those tests, weaker couplings changed by up to 11% and 6%. All of those were at the Γ point. For five more centres in smaller cells of InGaZnO₄, In₂O₃ and ZnO, three of them at a mean-value point, the higher cutoff and finer grids changed none by over 4%. In narrower gaps the spin reaches further, and the errors are larger: for Se⁺ in Si, in PBEsol, 512 sites on a mesh changed the nearest Si's coupling by about 20%, and a weaker one by over a factor of two. Each PAW file was tested on a few small radicals or free ions, against all-electron X2C in PySCF in the same functional, with the coupling's operator by our own code. Each isotope below has VASP's error in a for the worst test with s-like spin, and for the worst with pure p or d spin, whose a comes from polarisation alone, where there was such a test. Those errors are percentages of the all-electron HSE06 value, and a positive one lies on the side away from zero. With p or d spin, much of r²SCAN's and PBEsol's difference from HSE06 in a is this error in the core's treatment, so b and the atoms' spins compare the functionals more fairly. The field gradients weren't tested in that way. Quadrupole couplings of B, Zn, Ga, Ge and In may be somewhat off. Searching 61 defects again, with three times the random moves, found a lower state at 7 of their 183 stable charges (4%).", "definitions": "Couplings are for H = S·A·I, with the state's whole spin S, and include the sign of the isotope's magnetic moment. The isotropic part a is the contact term. The axial part b is half of the dipolar principal value of largest size, so an axial tensor has a + 2b along its axis and a − b across it. At g = 2, 28.0 MHz splits a line by 1 mT. Vzz is the electric field gradient's principal value of largest size, and η is |Vxx − Vyy|/|Vzz|. In the methods other than HSE06, b and Vzz are from the principal values whose axes lie nearest to HSE06's. An atom's spin is the net spin, in electrons, of all the space that is nearer to it than to any other atom, so a vacancy's is shared among its neighbours. The parts by angular momentum are those within its PAW sphere, which misses much of a diffuse orbital and can take in some of a neighbour's. Places are in Å from the defect's middle. They and the axes are in the Cartesian frame of the primitive cell below. A small v is a vacancy.", "notes": ["In the search this charge was never the lowest, at any Fermi level in the gap, so it would be seen only out of equilibrium, as after light or irradiation.", "A small a of Zr is rough, and wasn't used in finding the point group. The couplings were calculated with VASP's fine grid doubled. "], "structure_in_HSE06": {"in_words": "One Sc lies on a 7-fold site of Zr, with 7 O at 2.08 to 2.28 Å. One Y lies on a 7-fold site of Zr, with 7 O at 2.16 to 2.36 Å. Those two atoms are 3.46 Å apart.", "atoms_as_element_x_y_z_spin": ["Sc 1.30 -0.22 1.12 -0.01", "Y -1.30 0.22 -1.12 -0.01", "O -0.07 -1.59 1.88 0.04", "O 0.52 -0.88 -0.72 0.00", "O 2.86 -1.30 0.13 0.00", "O -0.45 1.01 0.94 0.86", "O -0.11 1.90 -1.81 0.02", "O 1.88 1.34 2.56 0.00", "O 2.34 -1.23 2.78 0.00", "O -2.06 -1.28 -2.57 0.00", "O 2.29 1.43 -0.10 0.01", "O -2.90 1.47 0.00 0.01", "O -2.49 -1.32 0.17 0.00", "O -2.50 1.38 -2.78 0.00"]}, "spin_on_all_atoms_by_element": {"HSE06": {"O": 1.03, "Sc": -0.01, "Y": -0.01, "Zr": -0.02}, "DD-PBE0": {"O": 1.03, "Sc": -0.01, "Y": -0.01, "Zr": -0.02}, "r²SCAN": {"O": 1.04, "Sc": -0.01, "Y": -0.01, "Zr": -0.03}, "PBEsol": {"O": 1.05, "Sc": -0.01, "Y": -0.01, "Zr": -0.03}}, "isotopes": {"⁴⁵Sc": {"I": "7/2", "γ/2π_MHz/T": 10.359, "Q_barn": -0.22, "natural_abundance_percent": 100.0, "tests_on_radicals": {"with pure d spin": {"all_electron_a_in_HSE06_MHz": -230, "VASP's_error_percent": {"HSE06": 3, "r²SCAN": -24, "PBEsol": 4}}, "with s-like spin": {"all_electron_a_in_HSE06_MHz": 1569, "VASP's_error_percent": {"HSE06": -4, "r²SCAN": 1, "PBEsol": -4}}, "VASP's_error_in_b_in_HSE06_percent": 13}}, "⁸⁹Y": {"I": "1/2", "γ/2π_MHz/T": -2.095, "natural_abundance_percent": 100.0, "tests_on_radicals": {"with pure d spin": "none", "with s-like spin": {"all_electron_a_in_HSE06_MHz": -782, "VASP's_error_percent": {"HSE06": 3, "r²SCAN": 4, "PBEsol": 3}}, "VASP's_error_in_b_in_HSE06_percent": 8}}, "¹⁷O": {"I": "5/2", "γ/2π_MHz/T": -5.774, "Q_barn": -0.0256, "natural_abundance_percent": 0.038, "tests_on_radicals": {"with s-like spin": {"all_electron_a_in_HSE06_MHz": -275, "VASP's_error_percent": {"HSE06": 3, "r²SCAN": 15, "PBEsol": 6}}, "with pure p spin": {"all_electron_a_in_HSE06_MHz": -58.8, "VASP's_error_percent": {"HSE06": 5, "r²SCAN": 69, "PBEsol": 19}}, "VASP's_error_in_b_in_HSE06_percent": 2}}, "⁹¹Zr": {"I": "5/2", "γ/2π_MHz/T": -3.975, "Q_barn": -0.176, "natural_abundance_percent": 11.22, "tests_on_radicals": {"with pure d spin": {"all_electron_a_in_HSE06_MHz": 241, "VASP's_error_percent": {"HSE06": 16, "r²SCAN": 58}}, "with s-like spin": {"all_electron_a_in_HSE06_MHz": -255, "VASP's_error_percent": {"HSE06": -12, "r²SCAN": -9, "PBEsol": -10}}, "VASP's_error_in_b_in_HSE06_percent": 0}}}, "about_the_shells": "No symmetry was imposed on the runs. The approximate point group has those of the crystal's operations that keep the nearby atoms within 0.07 Å (0.2 Å in a flexible network, if its bonds match), and the main spins and their couplings within 15%, in HSE06 or on a mesh if one was run. Spins and tensors are averaged over it, since the supercell and its k-point often have less symmetry than the defect. Where they split like nuclei by more than that, the group found is too low. A shell is the nuclei of one element that lie about as far from the defect's middle and whose principal values match within about 5% of the largest, by symmetry or by chance. Its values are their mean, and its place, neighbours and axis are those of one of them. Only the defect's own atoms, those with the most spin and the most strongly coupled are given, and none that lies nearly as close to the defect's image in the next cell. The values are for one frozen structure, whose spin can be gathered on fewer atoms than ESR finds. A real centre that hops or tunnels between like distortions shows their average, and one on another of the host's sites may differ.", "approximate_point_group": "C1", "shells": [{"nucleus": "⁴⁵Sc", "count": 1, "role": "the defect's own", "place_Å": "1.30 -0.22 1.12", "from_the_nearest_atom_with_the_most_spin_Å": 2.15, "neighbours": "7 O at 2.08 to 2.28 Å", "spin_on_each_atom": {"HSE06": -0.011, "DD-PBE0": -0.011, "r²SCAN": -0.013, "PBEsol": -0.011}, "spin_in_its_sphere_in_HSE06": {"s": -0.001, "p": -0.002, "d": -0.011}, "isotropic_a_MHz": {"HSE06": -13.4, "DD-PBE0": -12.8, "r²SCAN": -15.7, "PBEsol": -9.62}, "core's_part_of_a_in_HSE06_MHz": 1.59, "axial_b_MHz": {"HSE06": 0.34, "DD-PBE0": 0.34, "r²SCAN": 0.3, "PBEsol": 0.2}, "principal_values_in_HSE06_MHz": [-14.0, -13.5, -12.7], "axis_of_b_in_HSE06": "0.75 -0.38 0.54", "quadrupole_coupling_eQVzz/h_MHz": {"HSE06": 7.18, "DD-PBE0": 7.04, "r²SCAN": 6.58, "PBEsol": 5.78}, "η_in_HSE06": 0.52}, {"nucleus": "⁸⁹Y", "count": 1, "role": "the defect's own", "place_Å": "-1.30 0.22 -1.12", "from_the_nearest_atom_with_the_most_spin_Å": 2.36, "neighbours": "7 O at 2.16 to 2.36 Å", "spin_on_each_atom": {"HSE06": -0.005, "DD-PBE0": -0.005, "r²SCAN": -0.006, "PBEsol": -0.005}, "spin_in_its_sphere_in_HSE06": {"s": -0.001, "p": -0.003, "d": -0.007}, "isotropic_a_MHz": {"HSE06": 3.61, "DD-PBE0": 3.45, "r²SCAN": 3.69, "PBEsol": 3.0}, "axial_b_MHz": {"HSE06": 0.14, "DD-PBE0": 0.13, "r²SCAN": 0.14, "PBEsol": 0.06}, "principal_values_in_HSE06_MHz": [3.89, 3.54, 3.4], "axis_of_b_in_HSE06": "0.49 0.81 0.32"}, {"nucleus": "¹⁷O", "count": 1, "role": "the one with the most spin in HSE06", "place_Å": "-0.45 1.02 0.94", "neighbours": "1 Sc at 2.15 Å, 1 Zr at 2.18 Å and 1 Y at 2.36 Å", "spin_on_each_atom": {"HSE06": 0.86, "DD-PBE0": 0.834, "r²SCAN": 0.754, "PBEsol": 0.564}, "spin_in_its_sphere_in_HSE06": {"s": 0.011, "p": 0.674}, "isotropic_a_MHz": {"HSE06": -41.7, "DD-PBE0": -38.4, "r²SCAN": -84.9, "PBEsol": -18.8}, "core's_part_of_a_in_HSE06_MHz": 106, "axial_b_MHz": {"HSE06": -125, "DD-PBE0": -122, "r²SCAN": -111, "PBEsol": -80.8}, "principal_values_in_HSE06_MHz": [-291, 83.3, 82.6], "axis_of_b_in_HSE06": "0.54 0.74 -0.40", "quadrupole_coupling_eQVzz/h_MHz": {"HSE06": -15.5, "DD-PBE0": -15.0, "r²SCAN": -13.6, "PBEsol": -9.61}, "η_in_HSE06": 0.22}, {"nucleus": "¹⁷O", "count": 1, "place_Å": "-0.04 3.52 1.80", "from_the_nearest_atom_with_the_most_spin_Å": 2.68, "neighbours": "3 Zr at 2.06 to 2.18 Å", "spin_on_each_atom": {"HSE06": 0.053, "DD-PBE0": 0.06, "r²SCAN": 0.074, "PBEsol": 0.088}, "spin_in_its_sphere_in_HSE06": {"s": 0.002, "p": 0.048}, "isotropic_a_MHz": {"HSE06": -9.48, "DD-PBE0": -9.28, "r²SCAN": -13.4, "PBEsol": -6.92}, "core's_part_of_a_in_HSE06_MHz": 7.78, "axial_b_MHz": {"HSE06": -9.28, "DD-PBE0": -10.3, "r²SCAN": -12.3, "PBEsol": -13.7}, "principal_values_in_HSE06_MHz": [-28.0, -0.29, -0.12], "axis_of_b_in_HSE06": "-0.20 0.83 0.52", "quadrupole_coupling_eQVzz/h_MHz": {"HSE06": 0.83, "DD-PBE0": 0.89, "r²SCAN": 1.03, "PBEsol": 1.08}, "η_in_HSE06": 0.8}, {"nucleus": "¹⁷O", "count": 1, "place_Å": "-0.07 -1.59 1.88", "from_the_nearest_atom_with_the_most_spin_Å": 2.8, "neighbours": "2 Zr at 2.05 to 2.12 Å and 1 Sc at 2.08 Å", "spin_on_each_atom": {"HSE06": 0.043, "DD-PBE0": 0.049, "r²SCAN": 0.067, "PBEsol": 0.087}, "spin_in_its_sphere_in_HSE06": {"s": 0.001, "p": 0.038}, "isotropic_a_MHz": {"HSE06": -9.08, "DD-PBE0": -8.94, "r²SCAN": -12.9, "PBEsol": -6.72}, "core's_part_of_a_in_HSE06_MHz": 6.21, "axial_b_MHz": {"HSE06": -7.47, "DD-PBE0": -8.41, "r²SCAN": -10.9, "PBEsol": -13.3}, "principal_values_in_HSE06_MHz": [-24.0, -1.76, -1.46], "axis_of_b_in_HSE06": "-0.39 0.92 -0.08", "quadrupole_coupling_eQVzz/h_MHz": {"HSE06": -1.06, "DD-PBE0": -1.15, "r²SCAN": -1.38, "PBEsol": -1.57}, "η_in_HSE06": 0.85}, {"nucleus": "¹⁷O", "count": 1, "place_Å": "-0.11 1.90 -1.81", "from_the_nearest_atom_with_the_most_spin_Å": 2.9, "neighbours": "2 Zr at 2.00 to 2.12 Å and 1 Y at 2.17 Å", "spin_on_each_atom": {"HSE06": 0.023, "DD-PBE0": 0.026, "r²SCAN": 0.037, "PBEsol": 0.051}, "spin_in_its_sphere_in_HSE06": {"s": 0.001, "p": 0.022}, "isotropic_a_MHz": {"HSE06": -5.31, "DD-PBE0": -5.19, "r²SCAN": -7.49, "PBEsol": -4.37}, "core's_part_of_a_in_HSE06_MHz": 3.53, "axial_b_MHz": {"HSE06": -4.37, "DD-PBE0": -4.8, "r²SCAN": -6.37, "PBEsol": -7.94}, "principal_values_in_HSE06_MHz": [-14.0, -1.08, -0.82], "axis_of_b_in_HSE06": "-0.20 0.02 0.98", "quadrupole_coupling_eQVzz/h_MHz": {"HSE06": -0.88, "DD-PBE0": -0.9, "r²SCAN": -1.01, "PBEsol": -1.07}, "η_in_HSE06": 0.34}, {"nucleus": "⁹¹Zr", "count": 1, "place_Å": "-1.85 2.55 1.59", "from_the_nearest_atom_with_the_most_spin_Å": 2.18, "neighbours": "7 O at 2.06 to 2.19 Å", "spin_on_each_atom": {"HSE06": -0.013, "DD-PBE0": -0.014, "r²SCAN": -0.016, "PBEsol": -0.013}, "spin_in_its_sphere_in_HSE06": {"s": -0.003, "p": -0.001, "d": -0.011}, "isotropic_a_MHz": {"HSE06": 10.8, "DD-PBE0": 10.0, "r²SCAN": 9.99, "PBEsol": 7.71}, "axial_b_MHz": {"HSE06": 0.65, "DD-PBE0": 0.6, "r²SCAN": 0.53, "PBEsol": 0.33}, "principal_values_in_HSE06_MHz": [12.1, 10.6, 9.74], "axis_of_b_in_HSE06": "-0.51 0.82 0.27", "quadrupole_coupling_eQVzz/h_MHz": {"HSE06": -26.4, "DD-PBE0": -25.9, "r²SCAN": -24.3, "PBEsol": -21.7}, "η_in_HSE06": 0.57}, {"nucleus": "⁹¹Zr", "count": 1, "place_Å": "-0.88 2.48 -3.69", "from_the_nearest_atom_with_the_most_spin_Å": 4.88, "neighbours": "7 O at 2.06 to 2.29 Å", "spin_on_each_atom": {"HSE06": 0.0, "DD-PBE0": 0.001, "r²SCAN": 0.0, "PBEsol": 0.0}, "isotropic_a_MHz": {"HSE06": -0.91, "DD-PBE0": -0.93, "r²SCAN": -1.09, "PBEsol": -0.66}, "axial_b_MHz": {"HSE06": -0.45, "DD-PBE0": -0.49, "r²SCAN": -0.63, "PBEsol": -0.67}, "principal_values_in_HSE06_MHz": [-1.82, -0.47, -0.44], "axis_of_b_in_HSE06": "0.43 -0.43 0.79", "quadrupole_coupling_eQVzz/h_MHz": {"HSE06": -23.2, "DD-PBE0": -23.1, "r²SCAN": -22.7, "PBEsol": -22.6}, "η_in_HSE06": 0.3}], "agreement_between_methods": {"about": "Each is against HSE06. The overlap is 1 − Σ|s − s′|/Σ(|s| + |s′|) over all atoms, and is 1 where their spins are the same. The counts and the mean are over the shells above that have a principal value of 5 MHz or more in HSE06, and the mean is of the changes' sizes, in the principal value whose axis lies nearest to that of HSE06's largest. DD-PBE0 has nearly HSE06's share of exact exchange in this host, so their agreement is little test.", "DD-PBE0": {"overlap_of_the_atoms'_spins": 0.98, "shells_with_the_same_sign_of_a": "6 of 6", "same_strongest_shell": true, "mean_change_in_the_largest_principal_value_percent": 6}, "r²SCAN": {"overlap_of_the_atoms'_spins": 0.89, "shells_with_the_same_sign_of_a": "6 of 6", "same_strongest_shell": true, "mean_change_in_the_largest_principal_value_percent": 26}, "PBEsol": {"overlap_of_the_atoms'_spins": 0.71, "shells_with_the_same_sign_of_a": "6 of 6", "same_strongest_shell": true, "mean_change_in_the_largest_principal_value_percent": 34}}, "host_crystal": {"space_group": "P2_1/c", "primitive_cell_Å": ["5.1534 0.0000 -0.0098", "0.0000 5.2249 0.0000", "-0.8617 0.0000 5.2606"], "supercell_matrix": [[-1, -2, -1], [1, -2, 1], [-2, 1, 1]], "nearest_image_Å": 12.5}, "run_times": ["a rough start in PBEsol or PBEsol+U, an HSE06 relaxation, and the couplings in HSE06 and then in the three other methods, in VASP (144 atoms): 8,640 s on 16 vCPUs (AMD EPYC)."]}